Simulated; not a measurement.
{"formula": "Sc3Mg8", "space_group": "R-3m", "property": "Bader charges", "method": {"name": "r²SCAN, with Bader's analysis of the density", "program": "our DFT code", "known_error": "In our tests on over 100 crystals, our DFT code's and VASP's mean charges of an element differed by 0.01 e in the median, and by about 0.3 e at most, in perchlorates, where our DFT code's match a calculation with all the electrons."}, "notes": ["Sites are numbered by element in the order of the structure's list, and are given only where an element's atoms differ by 0.05 e or more.", "A Bader charge is not an oxidation state: in a salt it's usually smaller, and in an alloy it also counts how the atoms share the space.", "Our own script averages the atoms' charges, and gives any maximum of the density on a bond between two like atoms of a non-metal or metalloid to those atoms.", "Electrons between the atoms, as in an electride, count as an atom's unless the density has a maximum there."], "caution": "The crystal's structure or ground state is in some doubt; see the notes after the results.", "values": {"mean_charges_e": {"Sc": 0.48, "Mg": -0.09}, "charges_of_unlike_sites_e": {"Sc1": 0.75, "Sc2": 0.34, "Mg1": -1.05, "Mg2": 0.48, "Mg3": 1.11, "Mg4": -0.87}, "mean_basin_volumes_Å3": {"Sc": 22.2, "Mg": 21.9}, "electrons_outside_the_atoms_per_formula_unit": 0.74}, "structure": {"cell": {"a": 5.044, "c": 33.905}, "sites": [["Sc", "3a", 0, 0, 0], ["Sc", "6c", 0, 0, 0.4533], ["Mg", "6c", 0, 0, 0.0897], ["Mg", "6c", 0, 0, 0.1782], ["Mg", "6c", 0, 0, 0.2721], ["Mg", "6c", 0, 0, 0.3629]], "relaxed_in": "r²SCAN", "starting_structure": "a calculated one from the Alexandria database"}, "ground_state": {"method": "r²SCAN", "program": "our DFT code", "energy_above_hull_meV_per_atom": 13, "magnetic_order": "antiferromagnetic", "kind_of_order_is_decided_in_this_method": false}, "notes_on_the_results": {"notes": ["The density has maxima away from the nuclei, whose 0.74 electrons per formula unit belong to no atom.", "The basins leave out 3% of the cell, where the density is under 0.001 electrons per bohr³ or belongs to no atom.", "The remaining notes are on the crystal's structure and ground state.", "The magnetic order is undecided, since the lowest states are too close to rank with confidence. Only some starts reach its moments, and DFT often gives such a metal moments that the real one lacks, so this one's may not be real."]}, "run_times": {"this_property": ["Our DFT code, r²SCAN single point with Bader charges (22 atoms, 200 k-points, spin-polarised): 80 s on 16 vCPUs (AMD EPYC)."]}}